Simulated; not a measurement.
{"formula": "Y3Co3Al4", "space_group": "Pnma", "property": "altermagnetism and spin splitting", "method": {"name": "r²SCAN", "program": "The DFT code and BoltzTraP2 26.3.1", "known_error": "Its classing of a given order agreed with a second analysis for all 137 antiferromagnets in our tests, and r²SCAN overstated the largest splitting by 40% in the one metal that we set against photoemission (Yang et al., arXiv:2405.12575)."}, "notes": ["The remaining notes are on the crystal's structure and ground state.", "r²SCAN puts the magnetic metals Cr, Fe and Co too low in energy beside many of their compounds, so one that has been made can seem unstable, most of all where that element is among its competing phases.", "r²SCAN can give a metal moments that are too large, or that the real one lacks, and can choose the wrong order."], "structure": {"cell": {"a": 25.648, "b": 4.013, "c": 6.981}, "sites": [["Y", "4c", 0.0363, 0.25, 0.1535], ["Y", "4c", 0.1322, 0.25, 0.5208], ["Y", "4c", 0.1737, 0.25, 0.0163], ["Co", "4c", 0.0423, 0.25, 0.7213], ["Co", "4c", 0.2374, 0.25, 0.5267], ["Co", "4c", 0.3867, 0.25, 0.722], ["Al", "4c", 0.2815, 0.25, 0.2166], ["Al", "4c", 0.2856, 0.25, 0.8299], ["Al", "4c", 0.4138, 0.25, 0.3527], ["Al", "4c", 0.4629, 0.25, 0.9946]], "relaxed_in": "r²SCAN", "starting_structure": "a guess, made by putting other elements into another crystal's structure, and relaxing or resizing it with learned potentials"}, "values": {"is_altermagnet": true, "largest_spin_moment_within_a_sphere_μB": 1.4, "wave_type": "d", "mean_splitting_in_the_top_1_eV_of_filled_states_eV": 0.009, "mean_splitting_in_the_bottom_1_eV_of_empty_states_eV": 0.013, "largest_splitting_in_those_filled_states_eV": 0.159, "largest_spin_polarisation_of_a_current_percent": null, "is_clearly_below_other_sorts_of_order": false, "best_other_order_less_best_altermagnet_meV_per_magnetic_atom": 1.0}, "ground_state": {"method": "r²SCAN", "program": "dft", "energy_above_hull_meV_per_atom": 37, "magnetic_order": "antiferromagnetic"}, "notes_on_the_results": {"notes": ["In the calculated order, spins are opposed in all of the Co1–Co3 pairs at 4.01 Å and in none of the Co1–Co1 pairs at 4.01 Å. An element's sites are numbered as they come in the structure. The real crystal's pattern can be another.", "It is an altermagnet, of d-wave type. No translation or inversion takes one spin's atoms to the other's, but a twofold screw rotation does. So the two spins' bands are split, with a sign that changes across two surfaces through Γ. Of the orders that were searched, the best that isn't an altermagnet lies within 4 meV per magnetic atom of it, which is too close to rank. That compares the best order of each sort on the structure and k-points of the search's rougher runs, and so leaves out what each gains by relaxing. An order that alternates from cell to cell is no altermagnet. For each of the 7 distinct ways to double the cell, the one that is most like this order was also run, with no atom moved from this order's own relaxed structure. The lowest of those, which alternates across the (100) planes, lies within 4 meV per magnetic atom of it, which is too close to rank. The energy that is given for the best other order counts the lowest of the doubled cells too.", "The splittings leave out spin–orbit coupling, and are between each band and the same band of the other spin at its k-point. A mean splitting is over a mesh of 251 k-points that is skewed to keep off the planes where symmetry allows no splitting. The largest splitting found in the top 1 eV of the filled states is 0.16 eV, between −0.56 and −0.40 eV from the Fermi level, at a point near k = (0.25, 0.02, 0.3). Bands are paired in order of energy, which understates a splitting where they cross. By BoltzTraP2, at 300 K and with one relaxation time for both spins, a current is polarised by 3% at most, which is less than the k-mesh resolves. Here k is in the reciprocal axes of the conventional cell."]}, "run_times": {"this_property": ["r²SCAN single point with band energies (40 atoms, 144 k-points, bands at 125 k-points, spin-polarised): 8.5 min on 16 vCPUs (Intel Xeon).", "BoltzTraP2, band interpolation and Boltzmann transport for one spin (40 atoms, 27 bands, 90 irreducible k-points): 3 s on 16 vCPUs (AMD EPYC).", "r²SCAN single point, 8 runs (spin-polarised): from 1.9 min (40 atoms, 96 k-points) to 12 min (80 atoms, 48 k-points) on 16 vCPUs (Intel Xeon), summing to 58 min.", "Together these used 18 vCPU-hours."]}}